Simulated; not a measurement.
{"formula": "CaSiO3", "space_group": "C2/c", "property": "band gap", "method": {"name": "HSE06, without phonons or spin–orbit coupling, but for the values that name the coupling", "program": "dft"}, "notes": ["HSE06's band edges were sought on its k-mesh, at points where the ground state's bands lie at or near their edges, and where its own levels pointed to a narrower gap. So a place that symmetry doesn't fix is usually taken from those bands, and is only rough.", "Coordinates of k are in the reciprocal axes of the conventional cell.", "The remaining notes are on the crystal's structure and ground state.", "A real form can lie above another if it is made at high pressure or temperature. DFT can also misrank two forms, as r²SCAN puts rutile above anatase, and hcp Co above bcc."], "caution": "The crystal's structure or ground state is in some doubt; see the notes after the results.", "values": {"band_gap_eV": 6.54, "gap_type": "indirect", "valence_top_at": "near k = (0.12, 0, 0.27)", "conduction_bottom_at": "Γ", "least_direct_gap_eV": 6.58, "least_direct_gap_at": "Γ", "band_gap_with_spin_orbit_eV": 6.54}, "structure": {"cell": {"a": 11.806, "b": 6.846, "c": 10.513, "beta": 111.26}, "sites": [["Ca", "4c", 0.25, 0.25, 0], ["Ca", "8f", 0.0869, 0.2406, 0.499], ["Si", "4e", 0, 0.8407, 0.25], ["Si", "8f", 0.1281, 0.4528, 0.2447], ["O", "4e", 0, 0.358, 0.25], ["O", "8f", 0.0499, 0.0558, 0.8948], ["O", "8f", 0.1116, 0.3061, 0.7478], ["O", "8f", 0.1277, 0.4044, 0.096], ["O", "8f", 0.2293, 0.3989, 0.3877]], "relaxed_in": "r²SCAN", "starting_structure": "a measured one from the Crystallography Open Database"}, "ground_state": {"method": "r²SCAN", "program": "dft", "energy_above_hull_meV_per_atom": 17, "band_gap_eV": 5.45, "magnetic_order": "none"}, "notes_on_the_results": {"notes": ["At their nearest, the two edges' k-points lie 0.21 Å⁻¹ apart.", "Spin–orbit coupling doesn't change the gap in r²SCAN on this structure, and so is taken not to change HSE06's.", "The remaining notes are on the crystal's structure and ground state.", "The crystal lies 17 meV per atom above another structure of this formula, a measured one (COD 9005777) in space group P-1."], "on_the_method": {"known_error": "In our tests on 19 crystals other than halides to which it gave over 6 eV, HSE06 missed the measured gap, mostly an edge of absorption, by 0.65 eV on average, and was usually too narrow."}}, "run_times": {"this_property": ["HSE06 single point with band energies (30 atoms, 15 k-points, bands at 1 k-point): 49 s on 16 vCPUs (AMD EPYC).", "r²SCAN+SOC single point with band energies (30 atoms, 24 k-points, with a search for the band edges): 8.4 min on 16 vCPUs (AMD EPYC).", "Together these used 2.5 vCPU-hours.", "Of these, the runs added for a study of the band edges with spin–orbit coupling used 2.2 vCPU-hours."]}}